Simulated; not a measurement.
{"formula": "TlCuFeF6", "space_group": "C2", "property": "Bader charges", "method": {"name": "r²SCAN+U (U = 3 eV on Cu and 2.5 eV on Fe), with Bader's analysis of the density", "program": "our DFT code", "known_error": "In our tests on over 100 crystals, our DFT code's and VASP's mean charges of an element differed by 0.01 e in the median, and by about 0.3 e at most, in perchlorates, where our DFT code's match a calculation with all the electrons."}, "notes": ["A Bader charge is not an oxidation state: in a salt it's usually smaller, and in an alloy it also counts how the atoms share the space.", "Our own script averages the atoms' charges, and gives any maximum of the density on a bond between two like atoms of a non-metal or metalloid to those atoms.", "The values leave out spin–orbit coupling.", "The remaining notes are on the crystal's structure and ground state.", "In our tests on five chlorides and bromides, the gap in r²SCAN with a U was up to 1.5 eV too narrow. We have tested no fluoride, whose gap may be several eV too narrow.", "r²SCAN+U can choose the wrong magnetic order, or give one to a crystal that really has none.", "Where Cu is beyond divalent, the gap and the moments can be false: r²SCAN with a U gave both to LaCuO₃, whose films are paramagnetic metals (Wang et al., arXiv:2504.07369, 2025)."], "caution": "The crystal's structure or ground state is in some doubt; see the notes after the results.", "structure": {"cell": {"a": 5.477, "b": 9.012, "c": 5.996, "beta": 91.83}, "sites": [["Tl", "2a", 0, 0, 0], ["Cu", "2b", 0, 0.3275, 0.5], ["Fe", "2b", 0, 0.6648, 0.5], ["F", "4c", 0.1179, 0.4919, 0.6789], ["F", "4c", 0.1616, 0.7965, 0.7021], ["F", "4c", 0.1935, 0.1808, 0.6622]], "relaxed_in": "r²SCAN+U (U = 3 eV on Cu and 2.5 eV on Fe)", "starting_structure": "a calculated one from the Alexandria database"}, "values": {"mean_charges_e": {"Tl": 0.94, "Cu": 1.44, "Fe": 2.13, "F": -0.75}, "mean_basin_volumes_Å3": {"Tl": 31.8, "Cu": 9.2, "Fe": 7.4, "F": 15.5}}, "ground_state": {"method": "r²SCAN+U", "program": "our DFT code", "energy_above_hull_meV_per_atom": 35, "magnetic_order": "antiferromagnetic", "kind_of_order_is_decided_in_this_method": false}, "notes_on_the_results": {"notes": ["The basins leave out 4% of the cell, where the density is under 0.001 electrons per bohr³.", "The remaining notes are on the crystal's structure and ground state.", "The magnetic order is undecided, since the lowest states are too close to rank with confidence.", "The gap depends on the order: in r²SCAN+U and on the same k-points, another state, with a net moment of 4.0 μB per formula unit, has a gap that is 0.07 eV narrower."]}, "run_times": {"this_property": ["Our DFT code, r²SCAN+U single point with Bader charges (18 atoms, 147 k-points, spin-polarised): 51 s on 16 vCPUs (Intel Xeon)."]}}